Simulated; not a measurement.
{"formula": "Ca3Pd2Au4", "space_group": "C2/m", "property": "optical response and colour of a metal", "method": {"name": "r²SCAN", "program": "dft", "known_error": "In our tests on 21 metals, its reflectance near 633 nm missed the measured one by 4 percentage points in the median, but by 19 to 28 in copper, TiN and AuAl₂, and in an earlier test by 38 in VN."}, "notes": ["The spectrum is that of independent particles, without local fields or spin–orbit coupling. The free electrons' damping isn't calculated, but taken as 0.1 eV. The transitions between bands are smeared by 0.1 eV, and their lifetimes, which would smooth peaks and dips, are left out.", "A reflectance is a flat surface's at normal incidence, and the colour is that of its mirror reflection in daylight. They and ε are means over polarisations. The film is free-standing and has that mean ε, and the sunlight is AM1.5G. The sphere is far smaller than the wavelength, and a value for a range is a mean over photon energy.", "r²SCAN puts the filled d bands of Au too high, so any transitions from them begin too low, in a true metal by some tenths of an eV.", "The lowest plasmon is taken as the first energy at which ε₁ rises through zero with an ε₂ under 2, or under 5 if that zero is sharp. The strongest peak of energy loss can lie far higher. Over 8 eV ε₁ often grazes zero, so the plasmon can be many eV wide, and another zero could have counted. Its energy hasn't been tested against measurement."], "structure": {"cell": {"a": 10.139, "b": 4.584, "c": 8.715, "beta": 100.98}, "sites": [["Ca", "2a", 0, 0, 0], ["Ca", "4i", 0.3849, 0, 0.6206], ["Pd", "4i", 0.2839, 0, 0.2455], ["Au", "4i", 0.0931, 0, 0.6335], ["Au", "4i", 0.2874, 0, 0.9232]], "relaxed_in": "r²SCAN", "starting_structure": "a calculated one from the Alexandria database"}, "values": {"unscreened_plasma_energy_of_free_electrons_eV": 4.49, "least_unscreened_plasma_energy_over_polarisations_eV": 3.03, "polarisation_of_plasmon_and_onset": "in the direction in which the crystal conducts best", "lowest_plasmon_eV": 9.5, "interband_onset_eV": null, "reflectance_percent": {"450 nm": 49, "550 nm": 50, "633 nm": 53, "650 nm": 54}, "permittivity_at_633_nm": {"ε1": -4.0, "ε2": 11}, "interband_ε2": {"0.5 eV": 77, "0.75 eV": 39, "1 eV": 23, "1.25 eV": 15, "1.5 eV": 12, "2 eV": 10, "3 eV": 6.7, "5 eV": 4.6}, "plasmonic_quality_−ε1/ε2_at_633_nm": 0.37, "colour_CIELAB": {"L*": 76, "a*": 2, "b*": 2, "C*": 3}, "sunlight_absorbed_by_an_opaque_piece_percent": 39, "daylight_through_a_10_nm_film_percent": 39, "width_of_hyperbolic_range_eV": 0.0, "absorption_of_a_small_sphere_in_water_um2_per_um3": {"400 to 700 nm": 26, "700 to 1350 nm": 6.5}, "mean_interband_ε2_from_800_to_2500_nm": 29}, "ground_state": {"method": "r²SCAN", "program": "dft", "energy_above_hull_meV_per_atom": 76, "magnetic_order": "none"}, "notes_on_the_results": {"notes": ["The free electrons' plasma energy is 4.49 eV (5.1 along b, 5.0 at 29° from c and 3.0 at 18° from a). The plasmon is given for light polarised in the direction in which the crystal conducts best. That polarisation's ε₁ first rises through zero at 5.29 eV, but with an ε₂ of 3.7 that is too damped to count as a plasmon. With such a loss a zero counts only if its width is under a fifth of its energy, and this one's width is more than that energy. The lowest zero that is sharp, or has little loss, is the plasmon at 9.50 eV.", "For light polarised in the direction in which the crystal conducts best, the ε₂ of the transitions between bands is already over 1 at 0.3 eV, the lowest energy that is looked at, so no onset is given. A clear window, in which it stays under 1 just above the plasmon, is looked for only where the plasmon lies under 5 eV.", "At 633 nm, by axis, ε is −7.4 + 9.1i along b, −7.2 + 13i nearly perpendicular to the ab plane and 2.7 + 9.9i at 10° from a. Depending on the polarisation, the reflectance runs from 38 to 62%, a contrast of 24 points.", "The absorption of a small sphere of it in water has no strong, clear peak between 0.5 and 5 eV, but rises to 77 μm² per μm³ by 5 eV. The sphere's plasmon needs ε₁ near −3.5 and a small ε₂.", "From 1.01 eV to 6.45 eV, ε₁ is negative for one polarisation and positive for another, and that is the widest of several such stretches. But to count as hyperbolic it has to be larger in size than ε₂ in both, and no such range is 0.05 eV wide. Within that stretch it comes nearest at 4.25 eV, where ε is −2.2 + 4.5i at 38° from c and 2.4 + 5.0i at 27° from a."]}, "run_times": {"this_property": ["r²SCAN single point with independent-particle optics (9 atoms, 300 k-points, 155 bands, k·p interpolation between the k-points): 3.2 min on 4 vCPUs (AMD EPYC)."]}}